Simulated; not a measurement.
{"material": "amorphous In₆₆Sn₂₀Mg₁₄ oxide", "nominal_atomic_percent": {"In": 26.09, "Mg": 5.53, "O": 60.47, "Sn": 7.91}, "how_its_cells_were_made": "The learned potential PET-MAD-S 1.6 cooled 6 melts of about 100 atoms (starting temperature 3000 to 4100 K) at 66 to 91 K/ps, with its pressure corrected to DFT's, to 45% of their starting temperature, and then to 300 K in a few ps. VASP, in r²SCAN+rVV10 without spin, then relaxed each glass's atoms and volume at 0 K. Springs kept the hot anions from pairing. So fast a quench leaves more disorder than a real glass has, and the composition may really crystallise or unmix.", "cells": 6, "density": {"method": "The volume that VASP's r²SCAN+rVV10 gave after the learned potential's quench.", "known_error": "It was 4% from the measured density (root mean square) in 45 oxide glasses and dense films.", "g_per_cm3": 6.52}, "thermal_conductivity": {"method": "Calculated by the harmonic theory of Allen and Feldman, in r²SCAN+rVV10 without spin, by our plane-wave PAW DFT code. That relaxed each cell's atoms again at its volume, to 0.003 eV/Å, and found its force constants by perturbation theory, at 500 eV and Γ. They were interpolated to 4×4×4 wavevectors, with the long-ranged forces of the Born charges. A mode's diffusivity sums its couplings to the others by the heat flux, and we gave that sum's delta function a Gaussian's standard deviation of 1 to 1.1 meV, which is four spacings of the lower half of the modes. The modes have Bose–Einstein statistics, and the structure is frozen at every temperature. Anharmonicity, the long free paths of sound waves, any electrons' heat and a film's interfaces are left out.", "known_error": "It usually reads low, and it failed its check on films. For about 55 bulk oxide glasses at room temperature, it gave a median 0.8 of the measured value, and 0.65 to 1.1 for eight in ten. About a quarter of those were measured as diffusivities, which we multiplied by our own heat capacities. For 19 oxide and nitride films the median was 0.8 too, but that range was 0.5 to 1.6, and it predicted the changes between one laboratory's films no better than assuming none. In–Zn and In–Ga–Zn oxides read 0.45 to 0.75, and no oxide of Hf or Zr could be checked. Other temperatures are nearly unchecked, and the cold values can be much lower still, as Si₃N₄'s was at 100 K.", "numerical_tests": "In tests on three to fourteen oxide cells each, other k-points, a higher cutoff or HSE06 moved the value at 300 K by under 2%. Twice the atoms moved Al₂O₃'s by 2%, and SiO₂'s by −1 ± 8%. VASP's force constants, with our own sum, agreed within 3% in two cells.", "at_300_k_w_per_m_k": 0.799, "its_standard_error_over_the_cells": 0.006, "by_cell_at_300_k_w_per_m_k": {"1": 0.82, "2": 0.795, "3": 0.787, "4": 0.814, "5": 0.789, "6": 0.791}, "thermal_diffusivity_at_300_k_mm2_per_s": 0.317, "by_temperature_w_per_m_k": {"100 K": 0.434, "150 K": 0.578, "200 K": 0.68, "250 K": 0.75, "300 K": 0.799, "400 K": 0.858, "500 K": 0.89, "600 K": 0.908}}, "minimum_thermal_conductivity": {"method": "Cahill and Pohl's formula, for comparison, with the speeds of sound from Voigt's averages of VASP's r²SCAN+rVV10 elastic constants. For those a learned potential proposed how the ions follow a strain.", "known_error": "For about 75 oxides and nitrides, the value at 300 K was a median 1.0 times the measured one, and 0.7 to 1.6 for eight in ten. Such cells' Young's moduli average about a fifth under the measured ones, so the speeds are probably a tenth low.", "longitudinal_and_transverse_speeds_km_per_s": [5.05, 2.51], "at_300_k_w_per_m_k": 0.91, "at_high_temperature_w_per_m_k": 1.0}, "thermodynamics": {"method": "Our harmonic sums over the same r²SCAN+rVV10 modes of our DFT code, at constant volume.", "known_error": "They weren't checked against measurements. They leave out anharmonicity, expansion, the glass transition and the configurational entropy.", "heat_capacity_j_per_g_k": {"100 K": 0.167, "150 K": 0.247, "200 K": 0.31, "250 K": 0.355, "300 K": 0.387, "400 K": 0.427, "500 K": 0.449, "600 K": 0.462}, "vibrational_entropy_at_300_k_j_per_k_and_mole_of_atoms": 21.2, "zero_point_energy_mev_per_atom": 63.1}, "vibrations": {"method": "Our sums over the same harmonic r²SCAN+rVV10 modes and Allen–Feldman diffusivities of our DFT code, with the cells pooled. A participation ratio is 1 where all atoms share a mode's energy equally.", "known_error": "They weren't checked against measurements. In four cells of various glasses, VASP's wavenumbers agreed within about 5 cm⁻¹ (root mean square). So small a cell describes the lowest band poorly, and overstates a localised mode's participation ratio.", "columns": ["per cent of the modes", "their mean diffusivity in mm²/s", "per cent of the conductivity at 300 K", "their mean participation ratio at Γ", "per cent of the infrared intensity at Γ, by the Born charges of every cell"], "by_wavenumber_per_cm": {"0 to 50": [1.8, 0.914, 6.6, 0.17, 0.2], "50 to 100": [8.5, 0.49, 16.7, 0.25, 1.3], "100 to 150": [11.2, 0.413, 18.0, 0.29, 2.4], "150 to 200": [9.6, 0.366, 13.3, 0.34, 4.7], "200 to 250": [8.4, 0.261, 8.0, 0.35, 5.9], "250 to 300": [7.2, 0.203, 5.1, 0.32, 8.3], "300 to 350": [7.3, 0.23, 5.6, 0.32, 11.3], "350 to 400": [7.0, 0.242, 5.3, 0.3, 14.6], "400 to 450": [7.3, 0.267, 5.6, 0.3, 16.2], "450 to 500": [7.1, 0.278, 5.3, 0.3, 12.5], "500 to 550": [7.1, 0.255, 4.4, 0.29, 9.1], "550 to 600": [6.3, 0.226, 3.2, 0.25, 5.7], "600 to 650": [5.2, 0.19, 2.0, 0.18, 3.9], "650 to 700": [3.8, 0.108, 0.7, 0.1, 2.5], "700 to 750": [1.9, 0.041, 0.1, 0.04, 1.2], "750 to 800": [0.4, 0.009, 0.0, 0.02, 0.3]}}, "dielectric_response": {"method": "Perturbation theory in r²SCAN+rVV10 by our DFT code, on a shifted 2×2×2 mesh, with the ions' part from the harmonic modes at Γ. One soft mode can dominate that part in a cell, so these are medians over every cell.", "known_error": "These weren't themselves checked against measurements. In 356 oxide cells both constants were a median 2% above those of a method in VASP, whose static constant erred by about 25% against measured oxides. That one was 1.6 to 1.8 times too high for five of nine films with much La or Zr, and only 0.4 to 0.6 of the four highest measured constants, those of Nb₂O₅, SrTa₂O₆, LaLuO₃ and a bismuth borate.", "electronic_dielectric_constant": 4.33, "static_dielectric_constant": 15.8, "mean_born_charges_e": {"In": 3.28, "Mg": 2.08, "O": -2.12, "Sn": 3.95}}, "run_times": ["r²SCAN+rVV10 relaxation, perturbation theory with a field and Allen–Feldman sums in our DFT code, 6 runs (99 to 101 atoms): 558 to 763 s each on 16 vCPUs (AMD EPYC)."]}